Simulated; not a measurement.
{"formula": "CaCuP2O7", "space_group": "P-1", "property": "electric field gradients and quadrupole couplings", "method": {"name": "r²SCAN+U (U = 3 eV on Cu)", "program": "dft", "known_error": "In our tests on 74 crystals, none a known magnet or with a U, 83 quadrupole couplings lay typically 10% from the measured ones, but small ones can be far off, and in four salts with nearly degenerate d orbitals Fe's Mössbauer splittings were mostly 1.6 to 3 times too large."}, "notes": ["The gradients are for atoms at rest. Vzz is the tensor's principal value of largest size. A coupling is the size of eQVzz/h, for the isotope's tabulated quadrupole moment Q (Stone, IAEA, INDC(NDS)-0833, 2021). A site's number counts its element's sites in the structure's order.", "The gradients are those of the magnetic state, whose order, uneven filling of the orbitals or slight distortion can give a site a gradient or an asymmetry that the structure's symmetry forbids. Where it makes a site's atoms differ, the largest is given. An NQR line leaves out the hyperfine field of that order, which would split it.", "The remaining notes are on the crystal's structure and ground state.", "In our tests on ten oxides and oxychlorides of divalent Cu, the gap in r²SCAN with a U missed measured ones by 0.4 eV on average, and was from 1.0 too narrow to 0.4 too wide.", "r²SCAN+U can choose the wrong magnetic order, or give one to a crystal that really has none."], "caution": "The crystal's structure or ground state is in some doubt; see the notes after the results.", "structure": {"cell": {"a": 6.216, "b": 6.388, "c": 7.031, "alpha": 68.06, "beta": 85.99, "gamma": 82.38}, "sites": [["Ca", "2i", 0.1521, 0.2264, 0.357], ["Cu", "2i", 0.3404, 0.3962, 0.7453], ["P", "2i", 0.1575, 0.7357, 0.2372], ["P", "2i", 0.3692, 0.8631, 0.8271], ["O", "2i", 0.0238, 0.4025, 0.769], ["O", "2i", 0.0891, 0.8882, 0.3539], ["O", "2i", 0.216, 0.8946, 0.0114], ["O", "2i", 0.2602, 0.7148, 0.7458], ["O", "2i", 0.3665, 0.1088, 0.6722], ["O", "2i", 0.3537, 0.559, 0.3231], ["O", "2i", 0.4073, 0.2396, 0.0899]], "relaxed_in": "r²SCAN+U (U = 3 eV on Cu)", "starting_structure": "a calculated one from the Alexandria database"}, "values": {"sites": {"Ca": {"Vzz_1e21_V_per_m2": 2.87, "asymmetry": 0.44, "isotope": "43Ca", "quadrupole_coupling_size_MHz": 2.83, "highest_NQR_line_MHz": 0.594}, "Cu": {"Vzz_1e21_V_per_m2": -21.3, "asymmetry": 0.23, "Vzz_axis": "at 85° to its shortest bond (to O)", "isotope": "63Cu", "quadrupole_coupling_size_MHz": 113, "highest_NQR_line_MHz": 57.1}, "P1": {"Vzz_1e21_V_per_m2": 4.4, "asymmetry": 0.61}, "P2": {"Vzz_1e21_V_per_m2": 6.05, "asymmetry": 0.12}, "O1": {"Vzz_1e21_V_per_m2": 9.41, "asymmetry": 0.11, "isotope": "17O", "quadrupole_coupling_size_MHz": 5.83, "highest_NQR_line_MHz": 1.74}, "O2": {"Vzz_1e21_V_per_m2": 8.44, "asymmetry": 0.27, "isotope": "17O", "quadrupole_coupling_size_MHz": 5.22, "highest_NQR_line_MHz": 1.54}, "O3": {"Vzz_1e21_V_per_m2": 13.5, "asymmetry": 0.34, "isotope": "17O", "quadrupole_coupling_size_MHz": 8.35, "highest_NQR_line_MHz": 2.45}, "O4": {"Vzz_1e21_V_per_m2": 9.41, "asymmetry": 0.32, "isotope": "17O", "quadrupole_coupling_size_MHz": 5.83, "highest_NQR_line_MHz": 1.71}, "O5": {"Vzz_1e21_V_per_m2": 9.38, "asymmetry": 0.64, "isotope": "17O", "quadrupole_coupling_size_MHz": 5.81, "highest_NQR_line_MHz": 1.63}, "O6": {"Vzz_1e21_V_per_m2": 8.6, "asymmetry": 0.64, "isotope": "17O", "quadrupole_coupling_size_MHz": 5.32, "highest_NQR_line_MHz": 1.49}, "O7": {"Vzz_1e21_V_per_m2": 8.36, "asymmetry": 0.64, "isotope": "17O", "quadrupole_coupling_size_MHz": 5.18, "highest_NQR_line_MHz": 1.45}}}, "ground_state": {"method": "r²SCAN+U", "program": "dft", "energy_above_hull_meV_per_atom": 24, "magnetic_order": "antiferromagnetic"}, "notes_on_the_results": {"notes": ["By Löwdin's projections, Cu's d orbitals hold 9.21 electrons, and dxy + dx²−y² − (dxz + dyz)/2 − dz² is −0.72, with z along the axis of Vzz. These counts move charge from anions to cations, so they compare only between sites with like neighbours, and to about 0.03 electron. A positive imbalance makes Vzz more positive, but uneven p orbitals, which aren't counted, often outweigh it.", "The remaining notes are on the crystal's structure and ground state.", "The crystal lies 24 meV per atom above another structure of this formula, a measured one (COD 1001428) in space group P2_1/c.", "The electrons with a U may settle in several states, and this is the lowest that a search found in this cell."]}, "run_times": {"this_property": ["r²SCAN+U single point with electric field gradients (44 atoms, 80 k-points, spin-polarised): 71 s on 16 vCPUs (AMD EPYC).", "r²SCAN+U single point (44 atoms, 80 k-points, spin-polarised): 1.7 min on 16 vCPUs (AMD EPYC).", "Together these used 46 vCPU-minutes."]}}